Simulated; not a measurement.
{"formula": "Zr2FeNi3", "space_group": "R-3m", "property": "plasma frequency and Fermi velocity", "method": {"name": "r²SCAN", "program": "The DFT code and BoltzTraP2 26.3.1", "known_error": "In our tests on 28 metals, its plasma frequencies missed the measured ones by 13% in the median and were mostly too high, most of all in the magnets Fe and FeSn, at 1.7 and 2.6 times the measured."}, "notes": ["BoltzTraP2 interpolated the bands from 670 irreducible k-points. The sums over the Fermi surface are at 300 K, without spin–orbit coupling. The plasma frequency is Drude's, unscreened. All electrons are taken to have one mean free path λ, which isn't calculated. Correlations that make electrons heavier are left out.", "These are the figures of the magnetic order that is given, and can change much with that order.", "The remaining notes are on the crystal's structure and ground state.", "r²SCAN puts the magnetic metals Cr, Fe and Co too low in energy beside many of their compounds, so one that has been made can seem unstable, most of all where that element is among its competing phases.", "r²SCAN can give a metal moments that are too large, or that the real one lacks, and can choose the wrong order."], "structure": {"cell": {"a": 4.983, "c": 11.877}, "sites": [["Zr", "6c", 0, 0, 0.3731], ["Fe", "3a", 0, 0, 0], ["Ni", "9d", 0.5, 0, 0.5]], "relaxed_in": "r²SCAN", "starting_structure": "a guess, made by putting other elements into another crystal's structure, and relaxing or resizing it with learned potentials"}, "values": {"plasma_frequency_eV": 3.21, "rms_fermi_velocity_1e5_m_per_s": 2.48, "resistivity_times_mean_free_path_1e-16_ohm_m2": 13.2, "lowest_plasma_frequency_eV": 3.14, "highest_plasma_frequency_eV": 3.35, "resistivity_times_mean_free_path_along_best_axis_1e-16_ohm_m2": 11.7, "resistivity_times_mean_free_path_along_worst_axis_1e-16_ohm_m2": 14.1, "spin_polarisation_of_current_percent": 37}, "ground_state": {"method": "r²SCAN", "program": "dft", "energy_above_hull_meV_per_atom": 83, "magnetic_order": "ferromagnetic"}, "notes_on_the_results": {"notes": ["The plasma frequency is 3.14 eV in the ab plane and 3.35 along c, with a root mean square of 3.21.", "The resistivity times λ is 14.1 × 10⁻¹⁶ Ω m² in the ab plane and 11.7 along c, with a harmonic mean of 13.2.", "The mean plasma frequency is 2.65 eV for the majority spin and 1.80 eV for the minority spin, which add in squares. In these sums the two spins have 0.43 and 0.49 states per eV and atom, with root-mean-square velocities of 3.00 and 1.91 × 10⁵ m/s. With one relaxation time, the current's spin polarisation is 37%, in favour of the majority spin."]}, "run_times": {"this_property": ["r²SCAN single point with band energies, 5 runs (6 atoms, 12×12×12 k-mesh, spin-polarised): from 22 s (bands at 670 k-points) to 37 s (bands at 264 k-points) on 16 vCPUs, summing to 2.3 min.", "BoltzTraP2, band interpolation and Boltzmann transport, 3 runs (6 atoms, 13 bands): from 7 s (111 irreducible k-points) to 9 s (670 irreducible k-points) on 4 vCPUs (Intel Xeon), summing to 23 s.", "Together these used 38 vCPU-minutes."]}}